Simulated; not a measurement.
{"formula": "WNiIr2", "space_group": "I4/mmm", "property": "Mössbauer parameters", "of": {"nucleus": "193Ir"}, "method": {"name": "r²SCAN", "program": "dft", "known_error": "These runs use the DFT code's usual PAW data, as the ground state did."}, "notes": ["The hyperfine field rests on the calculated magnetic order, leaves out its orbital and dipolar parts, which can be as large, and isn't given as a value. It has hardly been tested at this nucleus, and may be several times off.", "Spin–orbit coupling is left out, which can move the gradients at and beside W and Ir. In our tests it moved some heavy elements' by next to nothing, and Bi's in Bi₂Se₃ by over half.", "The gradients are those of the magnetic state, whose order, uneven filling of the orbitals or slight distortion can give a site a gradient or an asymmetry that the structure's symmetry forbids."], "caution": "The crystal's structure or ground state is in some doubt; see the notes after the results.", "structure": {"cell": {"a": 3.855, "c": 7.38}, "sites": [["W", "2a", 0, 0, 0], ["Ni", "2b", 0, 0, 0.5], ["Ir", "4d", 0, 0.5, 0.25]], "relaxed_in": "r²SCAN", "starting_structure": "a calculated one from the Alexandria database"}, "values": {"sites": {"Ir": {"isomer_shift_mm_per_s": 0.82, "quadrupole_splitting_mm_per_s": 0.54, "Vzz_1e21_V_per_m2": 3.51, "asymmetry": 0, "Vzz_axis": "along c", "contact_hyperfine_field_T": null}}}, "ground_state": {"method": "r²SCAN", "program": "dft", "energy_above_hull_meV_per_atom": 48, "magnetic_order": "ferromagnetic", "kind_of_order_is_decided_in_this_method": false}, "notes_on_the_results": {"notes": ["The parameters are for atoms at rest. Velocities are for the γ ray of 73 keV. The splitting has the sign of eQVzz, for the ground level's tabulated quadrupole moment Q of +751 mb (Stone, IAEA, INDC(NDS)-0833, 2021).", "At Ir the calculation gives a contact hyperfine field of +2.4 T, counted as positive along the crystal's net spin moment.", "By Löwdin's projections in the DFT code, Ir's d orbitals hold 7.92 electrons, and dxy + dx²−y² − (dxz + dyz)/2 − dz² is −0.06, with z along the axis of Vzz. These counts move charge from anions to cations, so they compare only between sites with like neighbours, and to about 0.03 electron. A positive imbalance makes Vzz more positive, but uneven p orbitals, which aren't counted, often outweigh it.", "The isomer shift is against Ir metal, from the density at the nucleus by a straight line that is fitted to the measured shifts of 7 sites. So few sites make the known error itself unsure, and five of them are complex ions, which we calculated in salts of our own choice.", "The remaining notes are on the crystal's structure and ground state.", "The crystal lies 48 meV per atom above another structure of this formula, one from our own calculations in space group Pmmn.", "The magnetic order is undecided, since the lowest states are too close to rank with confidence. DFT often gives a metal weak moments that the real one lacks, so this one's may not be real.", "We don't give the band gap with spin–orbit coupling, which is in doubt."]}, "run_times": {"this_property": ["r²SCAN single point with electric field gradients (4 atoms, 18,000 k-points, spin-polarised): 1.9 min on 16 vCPUs (Intel Xeon).", "r²SCAN single point with electric field gradients on a coarser k-mesh as a check (4 atoms, 7,776 k-points, spin-polarised): 88 s on 4 vCPUs (Intel Xeon).", "r²SCAN single point (4 atoms, 3,888 k-points, spin-polarised): 2.9 min on 4 vCPUs (Intel Xeon).", "Together these used 48 vCPU-minutes."]}}